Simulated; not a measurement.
{"defect": "Ge in place of Si", "place": "3.4 Å into the Si from interface 1, the (001) interface of Si₀.₅Ge₀.₅ under Si", "stack": "Si₀.₅Ge₀.₅ on Si(001)", "series": ["Ge on the Si site of Si in a stack of Si₀.₅Ge₀.₅ on Si(001), by its depth at interface 1, the (001) interface of Si₀.₅Ge₀.₅ under Si"], "model": "The clean cell has 240 atoms and is 12.2 × 12.2 Å in the plane. It repeats 17 Å of Si₀.₅Ge₀.₅ and 16 Å of Si, with no vacuum. The cell is a coherent (001) superlattice of 17 Å of Si₀.₅Ge₀.₅ and 16 Å of Si, with Si's r²SCAN lattice constant in the plane (a = 5.444 Å). The Si₀.₅Ge₀.₅ is compressed by 1.9%. The alloy is quasi-random, with nearly its mean composition in each plane, and its band edges are those of a small cell that was chosen to match larger random ones'. It was built from the ideal lattices, and r²SCAN relaxed its atoms and, with the alloy ordered, its period.", "method": "Plane-wave PAW DFT in our DFT code, with waves that fade out about a cutoff of 510 eV and end at 561, the one k-point (¼, ¼, ¼) and 0.01 eV of Gaussian smearing. The meta-GGA r²SCAN and the screened hybrid HSE06 each relaxed all the atoms, at a fixed lattice. The learned potential PET-MAD, which knows no charge, relaxed 46 starts near this site and proposed 6 forms. Rough neutral single points, and then the relaxed states' orbitals, suggested which charges could be stable with the Fermi level between about -0.5 and 1.1 eV on HSE06's scale below. No charge past ±4 was tried, nor past ±2 in a cell that differs from the clean one only by an O atom or an added H. r²SCAN relaxed the likeliest forms, and some that were built by rule, with the charge +2, +1 or 0. In each charge that it held, it also relaxed any new form among the lowest two that another learned potential found from those forms and 32 or more distortions. That search had two rounds, whose starts and forms are counted together, repeats included. The second had more and other distortions, and handed up to twice as many forms to r²SCAN. HSE06 relaxed the lowest of them and further starts, with the charge 0. Each charge's lowest state was then solved again, in every functional, with a free spin and a search for lower electronic states. A charge counts only if it stays at the defect. Its periodic images are removed by this study's own solution of Komsa and Pasquarello's model, with a Gaussian charge and a fitted dipole between layers of calculated permittivity, lined up at the far atoms. As a check, HSE06 relaxed each state again in a cell of twice the area, without that search. A layer's band edges are calculated apart, in the same functional on a k-mesh, and lined up by the potential at its inner atoms. They are the bulk material's, and lack a thin layer's confinement, though a monolayer's are those of the lone sheet. A crystal's have r²SCAN's shift from spin–orbit coupling, which nothing else has, and a glass's lie in the tails of its bands. No energy has vibrations or temperature.", "known_errors": "Against 10 measured levels of dangling bonds at Si and SiC under SiO₂, HSE06 was 0.58 eV off on average (28% of the gap). That failed our check, as it did no better between like cases than predicting no change. On Si its +1/0 levels were on average 0.31 eV too low (28%), and its 0/−1 levels 0.13 eV too high (12%). On SiC those of a C adatom over a second-layer C, which may not be the measured centre, were 2.01 eV too high (62%). Against 46 measured levels of main-group defects in bulk crystals, placed in the middle of such stacks' channels, HSE06 gave a value for 43, and was 0.13 eV off on average (7% of the gap). That missed our marks, but beat predicting no change between like cases. Against 24 measured levels of transition metals placed likewise, HSE06 was 0.18 eV off on average (13% of the gap). That passed our check. Against 7 measured valence offsets of heterojunctions, HSE06 was 0.12 eV off on average (23% of their size). That missed our marks, but beat predicting no change between like cases. HSE06's isotropic hyperfine couplings were a median of 22% from 9 measured ones. That missed our marks, but beat predicting no change between like cases. This stack's HSE06 barrier for holes from Si₀.₅Ge₀.₅ into Si, as a mean over its interfaces, is 0.15 eV (42%) over one laboratory's measurement. A 4×4 k-mesh moved r²SCAN's formation energies of seven defects by up to 0.03 eV (about 1%) in a stack on Si that is 12 Å wide, and a Si vacancy's by 0.18 eV (about 5%) in one of 11 Å. The search for forms had one round unless the method says two, and it can miss a lower one, above all in a glass. After one round, a harder search put some charge over 0.1 eV lower in r²SCAN in 18 of 70 random defects, by 0.55 eV on average (19% of those formation energies) and up to 1.3. After two, a third round did so in 8 of 50 others, by 0.47 eV on average (23% of those formation energies) and up to 1.0. A state with fewer than two unpaired electrons had our DFT code's light search for lower electronic states, and its standard one lowered none of 180 such states. In 139 defects, VASP's r²SCAN levels on the same structures differed by 0.02 eV on average (0.8% of the first layer's HSE06 gap).", "notes": ["Other charges were tried only in r²SCAN, which gave none that HSE06 took up. This cell can't show a shallow level.", "In HSE06 the conduction band of Si reaches into the gap of Si₀.₅Ge₀.₅, to 0.61 eV, so a level or a Fermi level over that lies in that band."], "conventions": "Edges, levels and orbitals count from each functional's own valence edge of Si₀.₅Ge₀.₅, where that layer comes nearest to the defect. A formation energy has the Fermi level there, and exchanges atoms with Ge and Si. A solid element has its r²SCAN structure, a dense k-mesh, and no spin unless it's Cr, Mn, Fe, Co or Ni. Atoms keep their numbers in the clean stack. The near atoms' places count from the defect's centre, with z across the layers. Each is at its periodic image nearest that, so a bond may cross the cell's edge. An IAO charge is an atom's charge in our DFT code's intrinsic atomic orbitals.", "the_site_in_the_clean_stack_in_HSE06": {"atoms": [{"atom": "Si143", "bonds_angstrom": ["Si 2.354", "Si 2.355", "Si 2.357", "Si 2.359"], "bond_angles_degrees": [109.0, 109.4, 109.5, 109.6, 109.6, 109.7], "iao_charge": 0.0}]}, "band_edges_eV": {"HSE06": {"Si₀.₅Ge₀.₅": {"valence": 0.0, "conduction": 0.73}, "Si": {"valence": -0.51, "conduction": 0.61}}, "HISS": {"Si₀.₅Ge₀.₅": {"valence": 0.0, "conduction": 0.98}, "Si": {"valence": -0.55, "conduction": 0.86}}, "TASK": {"Si₀.₅Ge₀.₅": {"valence": 0.0, "conduction": 0.72}, "Si": {"valence": -0.49, "conduction": 0.51}}, "r²SCAN": {"Si₀.₅Ge₀.₅": {"valence": 0.0, "conduction": 0.42}, "Si": {"valence": -0.48, "conduction": 0.28}}, "G₀W₀ from HSE06, in the bulk crystal, on HSE06's scale, with no like correction to the defect's levels": {"known_error": "G₀W₀'s edges aren't shown to be better than the hybrids'. It has no vertex terms or vibrations, its gap of Si is 1.41 eV, or 26% over the 1.12 measured at room temperature, and a start from r²SCAN made seven crystals' gaps 6 to 15% narrower.", "Si₀.₅Ge₀.₅": {"valence": -0.55, "conduction": 0.42}, "Si": {"valence": -1.06, "conduction": 0.35}}}, "lowest held charges as the Fermi level rises through the gap of Si₀.₅Ge₀.₅": {"HSE06": ["0"], "HISS": ["0"], "TASK": ["0"], "r²SCAN": ["0"]}, "charge_states": [{"charge": "0", "formation_energy_eV": {"HSE06": 0.04, "HISS": 0.01, "r²SCAN": 0.03}, "in_HSE06": {"net_spin_moment_mu_B": 0, "atoms": [{"atom": "Ge241", "bonds_angstrom": {"Si158": 2.391, "Si138": 2.392, "Si133": 2.395, "Si153": 2.396}, "bond_angles_degrees": [109.0, 109.5, 109.5, 109.6, 109.6, 109.7], "iao_charge": -0.09}], "new_bonds_angstrom": {"Si133–Ge241": 2.39, "Si138–Ge241": 2.39, "Si153–Ge241": 2.4, "Si158–Ge241": 2.39}, "largest_move_of_a_host_atom_angstrom": {"within 5 Å": 0.04, "beyond": 0.01}, "included_correction_for_periodic_images_eV": 0.0, "near_atoms_angstrom": {"Ge241": [0.0, 0.0, 0.0], "Si158": [0.62, -1.85, 1.38], "Si138": [1.85, 0.63, -1.38], "Si133": [-1.85, -0.62, -1.38], "Si153": [-0.62, 1.86, 1.38], "Si126": [-2.41, 1.23, -2.72], "Si162": [-1.22, -2.43, 2.72], "Si147": [1.22, -3.65, -0.01], "Si123": [1.2, 2.44, -2.73], "Si168": [2.44, -1.21, 2.72], "Si166": [-2.44, 1.23, 2.72], "Si150": [-3.67, -1.2, 0.0], "Si148": [3.66, 1.23, 0.0], "Si163": [1.22, 2.45, 2.73], "Si128": [2.47, -1.2, -2.72], "Si122": [-1.24, -2.45, -2.73], "Si146": [-1.21, 3.68, 0.0]}}, "change of HSE06's formation energy in a cell of twice the area, eV": 0.0}], "charges_tried_and_not_held": {"r²SCAN": {"+2": "a hole lay in the stack's own filled states, wholly or in part", "+1": "a hole lay in the stack's own filled states, wholly or in part"}}, "agreement_of_the_functionals": {"formation_energies_of_one_sign": "1 of 1"}, "run_times": ["r²SCAN relaxation in our DFT code, 6 runs (240 atoms): 43 to 309 s each on 16 vCPUs (AMD EPYC, AMD EPYC 9755, Intel Xeon).", "search of the defect's forms with the learned potential PET-MAD, 2 runs (240 atoms): 219 to 324 s each on 16 vCPUs (AMD EPYC).", "r²SCAN single point with a search for lower states in our DFT code, 2 runs (240 atoms): 144 to 147 s each on 16 vCPUs (AMD EPYC).", "r²SCAN rough single points on the proposed forms in our DFT code (240 atoms): 119 s on 16 vCPUs (AMD EPYC).", "relaxations with a learned potential, and not DFT, 2 runs (240 atoms): 4 to 7 s each on one shared H100.", "HSE06 relaxation in our DFT code, 2 runs (240 to 480 atoms): 14 to 33 s each on one H200.", "HSE06 single point with a search for lower states in our DFT code (240 atoms): 37 s on one H200.", "HSE06 relaxation in our DFT code (240 atoms): 167 s on 32 vCPUs (AMD EPYC).", "HSE06 single point with a search for lower states in our DFT code (240 atoms): 1,107 s on 32 vCPUs (AMD EPYC).", "HISS single point with a search for lower states in our DFT code (240 atoms): 914 s on 32 vCPUs (AMD EPYC).", "HISS single point with a search for lower states in our DFT code (240 atoms): 59 s on one H100.", "TASK single point with a search for lower states in our DFT code, 2 runs (240 atoms): 131 to 317 s each on 16 vCPUs (AMD EPYC, AMD EPYC 9755).", "HSE06 relaxation in our DFT code (480 atoms): 36 s on one H100."]}